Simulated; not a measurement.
{"series": "AlCl2I*, on the clean faces of conductors", "what_changes": "the face", "about": "These values are gathered from the members' own records, and the series may have further members that aren't given here. A pair of members is compared in the methods that have both. The methods disagree on it if two put it in opposite orders, each by more than any stated margin, and it's otherwise too close to tell if one is within that margin. Signs are counted likewise. A percentage is null where the mean size is within the margin. Agreement between methods doesn't show that they're right.", "quantities": [{"quantity": "the energy of AlCl2I(g) → AlCl2I*, in eV", "methods_and_checks": ["Plane-wave PAW DFT. rev-vdW-DF2 made the structures and vibrations, from starts that learned potentials proposed, and r²SCAN+rVV10, optB88-vdW and RPBE are single points on those structures. optB88-vdW is close kin to rev-vdW-DF2, so their agreement shows little, and RPBE has no dispersion, so it binds large fragments too weakly. A star marks what is adsorbed. Each fragment is alone in its cell on a clean face, where a film that grows is crowded and rough. Energies are electronic, with no zero-point energy unless they say so. Against 9 binding energies of H, O and small molecules on Ru, Rh and Ir, derived from measurements, the mean absolute error was 0.33 eV (29% of the mean size) in rev-vdW-DF2, 0.49 (43%) in r²SCAN+rVV10, 0.33 (29%) in optB88-vdW and 0.29 (25%) in RPBE. In rev-vdW-DF2, all of them were too strong. RPBE's error is mostly that of NH₃ and two alkanes, which it binds too weakly or not at all. In rev-vdW-DF2, 7 differences between them of over 0.2 eV (0.61 on average) were 25% off, and 100% had the right sign. So rev-vdW-DF2 missed our pass mark (0.2 eV and 25%, with differences under 50% off and 85% right in sign). Trends between faces are barely tested. No measured case had a halogen, a precursor or a large ligand, or was on Mo or a compound. In all 26 whole reactions that were checked against tabulated enthalpies (of metal halides, carbonyls and RuO₄), all four methods put the way from the gaseous precursor to the film too far uphill, by a mean 1.6 to 1.9 eV a molecule (47% to 57% of the mean size). Their spread doesn't show this error, and how it's shared among the steps is unknown."], "members": [{"member": "Al₃Sc(111)", "note": "In DFT 1 of its 5 starts didn't stay whole, and the lowest of those became AlCl2* + I*, so this minimum may be a high and short-lived one, whose energy is no guide to how strongly the face binds it.", "rev-vdW-DF2": -2.18, "r²SCAN+rVV10": -2.24, "optB88-vdW": -2.21, "RPBE": -1.19}, {"member": "Al₃Ta(110)", "rev-vdW-DF2": -2.44, "r²SCAN+rVV10": -2.55, "optB88-vdW": -2.42, "RPBE": -1.49}, {"member": "Al₃Ti(110)", "rev-vdW-DF2": -2.2, "r²SCAN+rVV10": -2.26, "optB88-vdW": -2.18, "RPBE": -1.26}, {"member": "CoAl(110)", "note": "It has a pose 0.55 eV lower in rev-vdW-DF2 that counts as broken, though its Al–I distance is only 3.54 Å, so its energy depends on where a bond is taken to end. In DFT 4 of its 6 starts didn't stay whole, and the lowest of those became AlClI* + Cl*, so this minimum may be a high and short-lived one, whose energy is no guide to how strongly the face binds it.", "rev-vdW-DF2": -2.45, "r²SCAN+rVV10": -2.58, "optB88-vdW": -2.44, "RPBE": -1.37}, {"member": "D0₂₃-ZrAl₃(110)", "rev-vdW-DF2": -2.37, "r²SCAN+rVV10": -2.46, "optB88-vdW": -2.32, "RPBE": -1.43}, {"member": "IrAl(110)", "rev-vdW-DF2": -2.71, "r²SCAN+rVV10": -3.03, "optB88-vdW": -2.64, "RPBE": -1.57}, {"member": "NiAl(100)", "note": "In DFT 2 of its 5 starts didn't stay whole, and the lowest of those became AlCl2* + I*, so this minimum may be a high and short-lived one, whose energy is no guide to how strongly the face binds it.", "rev-vdW-DF2": -2.9, "r²SCAN+rVV10": -3.07, "optB88-vdW": -2.97, "RPBE": -1.98}, {"member": "NiAl(110)", "note": "It has a pose 0.21 eV lower in rev-vdW-DF2 that counts as broken, though its Al–I distance is only 3.42 Å, so its energy depends on where a bond is taken to end. In DFT 2 of its 6 starts didn't stay whole, and the lowest of those became AlCl2* + I*, so this minimum may be a high and short-lived one, whose energy is no guide to how strongly the face binds it.", "rev-vdW-DF2": -1.83, "r²SCAN+rVV10": -1.98, "optB88-vdW": -1.83, "RPBE": -0.78}, {"member": "Ni₂Al₃(10-11)", "rev-vdW-DF2": -2.71, "r²SCAN+rVV10": -2.81, "optB88-vdW": -2.79, "RPBE": -1.89}, {"member": "RhAl(110)", "note": "It has a pose 0.44 eV lower in rev-vdW-DF2 that counts as broken, though its Al–I distance is only 3.53 Å, so its energy depends on where a bond is taken to end. In DFT 2 of its 7 starts didn't stay whole, and the lowest of those became AlCl2* + I*, so this minimum may be a high and short-lived one, whose energy is no guide to how strongly the face binds it.", "rev-vdW-DF2": -2.41, "r²SCAN+rVV10": -2.66, "optB88-vdW": -2.37, "RPBE": -1.26}, {"member": "γ-TiAl(110)", "note": "In DFT 1 of its 5 starts didn't stay whole, and the lowest of those became AlCl2* + I*, so this minimum may be a high and short-lived one, whose energy is no guide to how strongly the face binds it.", "rev-vdW-DF2": -2.12, "r²SCAN+rVV10": -2.23, "optB88-vdW": -2.09, "RPBE": -1.25}, {"member": "η₂-CuAl(001)", "rev-vdW-DF2": -2.3, "r²SCAN+rVV10": -2.42, "optB88-vdW": -2.39, "RPBE": -1.39}, {"member": "θ-CuAl₂(001)", "rev-vdW-DF2": -1.99, "r²SCAN+rVV10": -1.96, "optB88-vdW": -2.09, "RPBE": -1.23}, {"member": "θ-CuAl₂(101)", "rev-vdW-DF2": -1.7, "r²SCAN+rVV10": -1.91, "optB88-vdW": -1.73, "RPBE": -0.83}], "agreement": {"margin": 0.05, "all methods but RPBE": {"on_each_member's_sign": {"agree": 14, "disagree": 0}, "on_each_pair's_order": {"agree": 75, "disagree": 3, "too_close_to_tell": 13}}, "all methods": {"on_each_member's_sign": {"agree": 14, "disagree": 0}, "on_each_pair's_order": {"agree": 68, "disagree": 8, "too_close_to_tell": 15}}, "r²SCAN+rVV10 against rev-vdW-DF2": {"on_each_member's_sign": {"agree": 14, "disagree": 0}, "on_each_pair's_order": {"agree": 79, "disagree": 0, "too_close_to_tell": 12}, "mean_difference": -0.132, "mean_absolute_difference_as_percent_of_the_mean_size": 5.9, "mean_absolute_difference_in_changes_between_members_as_percent_of_their_mean_size": 24.6}, "optB88-vdW against rev-vdW-DF2": {"on_each_member's_sign": {"agree": 14, "disagree": 0}, "on_each_pair's_order": {"agree": 80, "disagree": 1, "too_close_to_tell": 10}, "mean_difference": -0.0114, "mean_absolute_difference_as_percent_of_the_mean_size": 2.0, "mean_absolute_difference_in_changes_between_members_as_percent_of_their_mean_size": 16.5}, "RPBE against rev-vdW-DF2": {"on_each_member's_sign": {"agree": 14, "disagree": 0}, "on_each_pair's_order": {"agree": 72, "disagree": 3, "too_close_to_tell": 16}, "mean_difference": 0.956, "mean_absolute_difference_as_percent_of_the_mean_size": 41.4, "mean_absolute_difference_in_changes_between_members_as_percent_of_their_mean_size": 33.9}}}]}